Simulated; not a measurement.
{"formula": "Ta2Nb2Mo3", "space_group": "R-3m", "property": "electric field gradients and quadrupole couplings", "method": {"name": "r²SCAN", "program": "dft", "known_error": "In our tests on 74 crystals, 83 quadrupole couplings of various elements lay typically 10% from the measured ones, and within 25% four times in five, though small ones can be far off."}, "notes": ["The gradients are for atoms at rest. Vzz is the tensor's principal value of largest size. A coupling is the size of eQVzz/h, for the isotope's tabulated quadrupole moment Q (Stone, IAEA, INDC(NDS)-0833, 2021). A site's number counts its element's sites in the structure's order.", "Spin–orbit coupling is left out, which can move the gradients at and beside Ta. In our tests it moved some heavy elements' by next to nothing, and Bi's in Bi₂Se₃ by over half."], "caution": "Some of these results are doubtful; see the notes after them.", "values": {"sites": {"Ta": {"Vzz_1e21_V_per_m2": null}, "Nb": {"Vzz_1e21_V_per_m2": -1.62, "asymmetry": 0.0, "Vzz_axis": "along c (along its bonds to Mo and Ta)", "isotope": "93Nb", "quadrupole_coupling_size_MHz": 12.5, "highest_NQR_line_MHz": 2.08}, "Mo1": {"Vzz_1e21_V_per_m2": -1.2, "asymmetry": 0.0, "isotope": "95Mo", "quadrupole_coupling_size_MHz": 0.639, "highest_NQR_line_MHz": 0.192}, "Mo2": {"Vzz_1e21_V_per_m2": 0.76, "asymmetry": 0.0, "isotope": "95Mo", "quadrupole_coupling_size_MHz": 0.402, "highest_NQR_line_MHz": 0.121}}}, "structure": {"cell": {"a": 4.528, "c": 19.905}, "sites": [["Ta", "6c", 0, 0, 0.43], ["Nb", "6c", 0, 0, 0.2858], ["Mo", "3a", 0, 0, 0], ["Mo", "6c", 0, 0, 0.1434]], "relaxed_in": "r²SCAN", "starting_structure": "a calculated one from the Alexandria database"}, "ground_state": {"method": "r²SCAN", "program": "dft", "energy_above_hull_meV_per_atom": 84, "magnetic_order": "none"}, "notes_on_the_results": {"notes": ["In 10²¹ V/m², Vzz comes out as −0.67 (asymmetry 0.00) at Ta. That isn't given as a value, since it changes much with the k-points.", "At Nb, a coarser mesh of k-points changes the gradient by 8%.", "By Löwdin's projections, Nb's d orbitals hold 4.37 electrons, and dxy + dx²−y² − (dxz + dyz)/2 − dz² is +0.03, with z along the axis of Vzz. These counts move charge from anions to cations, so they compare only between sites with like neighbours, and to about 0.03 electron. A positive imbalance makes Vzz more positive, but uneven p orbitals, which aren't counted, often outweigh it.", "At Mo1 and Mo2, a coarser mesh of k-points may change the gradient by up to a quarter, or by 0.04 × 10²¹ V/m² where it is small."]}, "run_times": {"this_property": ["r²SCAN single point with electric field gradients (7 atoms, 4,000 k-points): 12 s on 16 vCPUs (AMD EPYC).", "r²SCAN single point with electric field gradients (7 atoms, 1,568 k-points): 22 s on 4 vCPUs (Intel Xeon).", "r²SCAN single point (7 atoms, 864 k-points): 15 s on 4 vCPUs (AMD EPYC).", "Together these used 5.7 vCPU-minutes."]}}